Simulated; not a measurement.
{"formula": "Li3ScTi2Se6", "space_group": "C2/m", "property": "relaxed structure and formation energy", "method": {"name": "r²SCAN", "program": "dft", "known_error": "On compounds other than oxides and halides in our tests, it missed measured formation enthalpies by 0.06 eV per atom and volumes by 1.6% on average. Its competing phases and elements may have used any of our builds. Put on one zero, their energies agreed within 0.13 meV per atom in nine of ten, but about one magnetic run in fifty ended in another state."}, "notes": ["A learned potential took the relaxation's first steps, and DFT finished it. No distortion of lower symmetry was looked for, except any that an order of spins or orbitals brings, so the crystal may be unstable against one.", "The hull is built from a list of measured and predicted phases of these elements, in the same method. Most of those were relaxed by a learned potential and then loosely by DFT, which in a few left the potential's cell as it was.", "In our tests the cohesive energies of 22 transition metals missed by 0.4 eV per atom on average, and a compound carries its elements' errors in proportion.", "A label such as Li1 counts that element's sites, in the structure's order.", "Our list of phases has no other structure of this formula, so none was compared.", "r²SCAN can give a metal moments that are too large, or that the real one lacks, and can choose the wrong order."], "caution": "Some of these results are doubtful; see the notes after them.", "values": {"formation_energy_eV_per_atom": -1.533, "energy_above_hull_meV_per_atom": 24, "cohesive_energy_eV_per_atom": 4.31, "band_gap_eV": 0.0, "states_at_fermi_level_per_eV_per_atom": 0.09, "unenhanced_sommerfeld_coefficient_mJ_per_K2_per_mol_of_atoms": 0.21, "density_g_per_cm3": 4.48, "volume_Å3_per_atom": 19.64, "magnetic_order": "ferromagnetic", "kind_of_order_is_decided_in_this_method": false, "net_moment_μB_per_formula_unit": 2.0, "dimensions_of_bonding": 3, "is_polar": false, "nearest_neighbours_Å": {"Ti–Se": 2.61, "Sc–Se": 2.69, "Li–Se": 2.71}, "neighbours": {"Li1": "6 Se (2 at 2.71 and 4 at 2.76 Å) [LiSe₆ octahedron, angles 86 to 94°]", "Li2": "6 Se (2 at 2.73, 2 at 2.75 and 2 at 2.76 Å) [LiSe₆ octahedron, angles 86 to 95°]", "Sc": "6 Se at 2.69 Å [ScSe₆ octahedron]", "Ti": "6 Se (2 at 2.61, 2 at 2.64 and 2 at 2.65 Å) [TiSe₆ octahedron]", "Se1": "2 Ti at 2.65 Å, 1 Sc at 2.69 Å and 3 Li (1 at 2.71 and 2 at 2.75 Å)", "Se2": "2 Ti at 2.61 and 2.64 Å, 1 Sc at 2.69 Å and 3 Li (1 at 2.73 and 2 at 2.76 Å)"}, "shortest_distances_of_other_pairs_Å": {"Li–Li": 3.71, "Ti–Ti": 3.72, "Sc–Ti": 3.73, "Li–Sc": 3.86, "Li–Ti": 3.86}, "lowest_mixture_of_other_formulas": [{"formula": "LiTiSe2", "space_group": "P-3m1", "share_of_atoms": 0.667, "formation_energy_eV_per_atom": -1.42, "structure_is_from": "the Materials Project"}, {"formula": "LiScSe2", "space_group": "R-3m", "share_of_atoms": 0.333, "formation_energy_eV_per_atom": -1.831, "structure_is_by_analogy": true}], "energy_above_that_mixture_meV_per_atom": 24}, "structure": {"cell": {"a": 6.512, "b": 11.313, "c": 6.764, "beta": 108.9}, "sites": [["Li", "2a", 0, 0, 0], ["Li", "4g", 0, 0.3359, 0], ["Sc", "2d", 0, 0.5, 0.5], ["Ti", "4h", 0, 0.1701, 0.5], ["Se", "4i", 0.2372, 0, 0.7359], ["Se", "8j", 0.2504, 0.1699, 0.2609]], "relaxed_in": "r²SCAN", "before_relaxation": {"source": "a calculated one from the Alexandria database", "space_group": "C2/m", "cell": {"a": 6.476, "b": 11.227, "c": 6.802, "beta": 108.57}, "sites": [["Li", "2a", 0, 0, 0], ["Li", "4g", 0, 0.3359, 0], ["Sc", "2d", 0, 0.5, 0.5], ["Ti", "4h", 0, 0.1678, 0.5], ["Se", "4i", 0.2383, 0, 0.7392], ["Se", "8j", 0.2494, 0.1706, 0.2601]]}}, "notes_on_the_results": {"notes": ["The states at the Fermi level are averaged over about 0.1 eV. Its bands overlap so little that this average may be what gives it most of them, so they and the Sommerfeld coefficient are only rough.", "Through its 6 Se, each Li shares edges with 6 Li, 2 Sc and 4 Ti, and corners with 2 Sc and 4 Ti. Through its 6 Se, Sc shares edges with 6 Li and 6 Ti, and corners with 6 Li. Through its 6 Se, Ti shares edges with 6 Li, 3 Sc and 3 Ti, and corners with 6 Li.", "The formation energy is relative to bcc Li, hcp Sc (ferromagnetic in r²SCAN, unlike the real metal; the moments lower that metal by about 40 meV per Sc atom), ω-Ti (lower in r²SCAN than its usual form) and trigonal Se.", "The magnetic order is undecided, since an order that lay near or below parallel spins in rougher runs has no final run on this structure.", "A distortion to a lower symmetry strains the crystal by up to 0.3% and shifts atoms by up to 0.06 Å, which is averaged out in the structure that is given. Before that averaging, half of Ti has 6 Se at 2.59 to 2.69 Å and half has 6 Se at 2.61 to 2.68 Å.", "Any gap is under 0.05 eV, as the valence and conduction bands touch or nearly do. They are at most 0.04 eV apart.", "Its bands, in r²SCAN, touch or overlap only slightly, and that functional can close a real gap."]}, "run_times": {"relaxation_and_ground_state": ["The learned potential PET-MAD, first guess at the structure, which DFT may not use (12 atoms): 14 s on 4 vCPUs (AMD EPYC).", "r²SCAN single point, 2 runs (12 atoms): 16 s (160 k-points, light settings) and 80 s (36 k-points, spin-polarised) on 4 vCPUs (Intel Xeon).", "r²SCAN single point, 25 runs (spin-polarised): from 11 s (12 atoms, 180 k-points, light settings) to 4.3 min (48 atoms, 48 k-points, light settings) on 16 vCPUs (Intel Xeon), summing to 35 min.", "r²SCAN relaxation, 5 runs (spin-polarised): from 54 s (12 atoms, 180 k-points, 7 steps) to 9.1 min (24 atoms, 256 k-points, 6 steps) on 16 vCPUs (Intel Xeon), summing to 24 min.", "r²SCAN single point with band energies, 5 runs (24 atoms, 224 k-points, spin-polarised): from 1.7 min (bands at 15 k-points) to 4.3 min (bands at 276 k-points) on 16 vCPUs (Intel Xeon), summing to 15 min.", "Together these used 20 vCPU-hours."]}}